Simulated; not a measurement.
{"material": "amorphous Si₇₆Ba₁₇B₇ oxide", "nominal_atomic_percent": {"B": 2.5, "Ba": 6.08, "O": 64.22, "Si": 27.19}, "how_its_cells_were_made": "The learned potential PET-MAD-S 1.6 cooled 6 melts of about 99 atoms (starting temperature 4300 to 4500 K) at 120 K/ps, with its pressure corrected to DFT's, to 45% of their starting temperature, and then to 300 K in a few ps. VASP, in r²SCAN+rVV10 without spin, then relaxed each glass's atoms and volume at 0 K. Springs kept the hot anions from pairing. So fast a quench leaves more disorder than a real glass has, and the composition may really crystallise or unmix.", "cell": "Number 4 of 6. One cell's values scatter about the glass's.", "atoms_in_the_cell": {"B": 2, "Ba": 6, "O": 63, "Si": 27}, "structure": {"method": "A learned potential's quench, last relaxed in r²SCAN+rVV10 by our DFT code.", "cubic_cell_side_angstrom": 11.354, "positions_angstrom": {"B": [[9.48, 0.52, 1.9], [0.07, 10.27, 1.3]], "Ba": [[4.16, 4.49, 5.76], [4.8, 6.04, 9.97], [4.38, 8.57, 4.04], [7.46, 2.05, 4.58], [7.59, 9.61, 1.81], [10.78, 0.55, 4.75]], "O": [[4.94, 2.08, 4.92], [1.57, 2.45, 1.5], [10.37, 5.51, 7.33], [5.64, 8.91, 6.51], [8.19, 4.31, 6.22], [10.5, 1.58, 1.99], [3.15, 9.76, 1.42], [8.93, 1.28, 6.58], [1.38, 2.35, 4.17], [5.13, 5.38, 2.25], [6.87, 4.97, 10.39], [3.65, 11.09, 5.69], [4.5, 8.98, 9.46], [4.42, 2.47, 9.88], [0.95, 4.88, 3.96], [2.66, 9.65, 7.67], [9.6, 8.07, 7.86], [10.55, 9.36, 5.81], [0.23, 4.18, 9.53], [6.07, 0.21, 6.3], [5.24, 10.63, 2.64], [11.22, 6.73, 9.46], [0.62, 9.03, 1.04], [10.69, 3.55, 5.45], [6.65, 7.39, 2.92], [7.73, 5.23, 1.53], [4.19, 0.71, 0.54], [8.08, 9.78, 6.43], [3.65, 0.13, 9.2], [0.84, 11.33, 0.87], [8.43, 3.06, 0.11], [6.93, 5.01, 4.04], [8.86, 0.49, 0.55], [2.1, 9.67, 10.26], [6.55, 1.3, 10.99], [10.26, 10.46, 1.95], [6.99, 6.77, 6.07], [6.66, 8.94, 10.99], [1.86, 3.92, 6.31], [10.83, 1.95, 8.24], [0.01, 1.97, 10.79], [6.58, 10.34, 8.57], [9.35, 5.94, 4.95], [9.91, 10.74, 8.09], [9.5, 5.32, 10.9], [2.99, 0.72, 2.85], [0.65, 7.56, 7.02], [1.99, 2.27, 9.01], [8.58, 1.32, 9.36], [0.62, 5.62, 0.33], [3.43, 3.47, 2.92], [8.61, 0.52, 2.99], [2.59, 7.47, 0.11], [4.75, 6.41, 7.38], [6.62, 7.74, 8.61], [1.93, 6.67, 2.39], [3.14, 4.97, 0.69], [1.17, 0.31, 6.55], [1.78, 9.38, 5.31], [5.1, 3.15, 0.9], [2.96, 6.54, 4.73], [0.42, 7.41, 4.38], [4.09, 1.85, 7.33]], "Si": [[3.47, 1.67, 8.82], [11.02, 5.41, 10.4], [8.07, 4.65, 11.35], [4.63, 1.0, 6.02], [4.19, 4.21, 1.69], [0.36, 1.53, 0.92], [0.96, 3.69, 5.08], [9.53, 9.52, 7.12], [2.38, 2.21, 2.88], [2.25, 10.57, 6.38], [2.01, 6.16, 0.89], [10.79, 6.97, 7.93], [9.8, 4.76, 6.05], [6.67, 5.85, 2.59], [3.96, 11.15, 1.87], [3.22, 9.93, 9.14], [6.16, 9.07, 9.53], [9.51, 1.02, 8.05], [1.6, 6.36, 3.95], [0.52, 8.4, 5.64], [2.12, 9.03, 0.38], [8.17, 1.56, 10.91], [7.77, 5.63, 5.27], [6.6, 10.2, 6.96], [5.95, 7.4, 7.16], [5.09, 1.88, 11.24], [0.44, 2.58, 9.35]]}}, "density": {"method": "The volume that VASP's r²SCAN+rVV10 gave after the learned potential's quench.", "known_error": "It was 4% from the measured density (root mean square) in 45 oxide glasses and dense films.", "g_per_cm3": 2.96}, "thermal_conductivity": {"method": "Calculated by the harmonic theory of Allen and Feldman, in r²SCAN+rVV10 without spin, by our plane-wave PAW DFT code. That relaxed the cell's atoms again at its volume, to 0.003 eV/Å, and found its force constants by perturbation theory, at 500 eV and Γ. They were interpolated to 4×4×4 wavevectors, with the long-ranged forces of the Born charges. A mode's diffusivity sums its couplings to the others by the heat flux, and we gave that sum's delta function a Gaussian's standard deviation of 1.4 meV, which is four spacings of the lower half of the modes. The modes have Bose–Einstein statistics, and the structure is frozen at every temperature. Anharmonicity, the long free paths of sound waves, any electrons' heat and a film's interfaces are left out.", "known_error": "It usually reads low, and it failed its check on films. For about 55 bulk oxide glasses at room temperature, it gave a median 0.8 of the measured value, and 0.65 to 1.1 for eight in ten. About a quarter of those were measured as diffusivities, which we multiplied by our own heat capacities. For 19 oxide and nitride films the median was 0.8 too, but that range was 0.5 to 1.6, and it predicted the changes between one laboratory's films no better than assuming none. In–Zn and In–Ga–Zn oxides read 0.45 to 0.75, and no oxide of Hf or Zr could be checked. Other temperatures are nearly unchecked, and the cold values can be much lower still, as Si₃N₄'s was at 100 K.", "at_300_k_w_per_m_k": 0.736, "along_x_y_and_z_at_300_k_w_per_m_k": [0.895, 0.692, 0.62], "by_temperature_w_per_m_k": {"100 K": 0.388, "150 K": 0.522, "200 K": 0.615, "250 K": 0.684, "300 K": 0.736, "400 K": 0.81, "500 K": 0.857, "600 K": 0.888}}, "dielectric_response": {"method": "Perturbation theory in r²SCAN+rVV10 by our DFT code, on a shifted 2×2×2 mesh, with the ions' part from the harmonic modes at Γ. One soft mode can dominate that part in a cell.", "known_error": "These weren't themselves checked against measurements. In 356 oxide cells both constants were a median 2% above those of a method in VASP, whose static constant erred by about 25% against measured oxides. That one was 1.6 to 1.8 times too high for five of nine films with much La or Zr, and only 0.4 to 0.6 of the four highest measured constants, those of Nb₂O₅, SrTa₂O₆, LaLuO₃ and a bismuth borate.", "electronic_dielectric_constant": 2.4, "static_dielectric_constant": 5.71, "mean_born_charges_e": {"B": 2.23, "Ba": 2.59, "O": -1.69, "Si": 3.2}}, "run_times": ["r²SCAN+rVV10 relaxation, perturbation theory with a field and Allen–Feldman sums in our DFT code (98 atoms): 403 s on 16 vCPUs (AMD EPYC)."]}